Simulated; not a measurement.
{"series": "on hydroxylated monoclinic HfO₂(-111), with 2.3 terminal OH and 2.3 bridging OH per nm²: InL₃ binds at O–H and loses L as HL", "what_changes": "the ligand L", "about": "These values are gathered from the members' own records, and the series may have further members that aren't given here. A pair of members is compared in the methods that have both. The methods disagree on it if two put it in opposite orders, each by more than any stated margin, and it's otherwise too close to tell if one is within that margin. Signs are counted likewise. A percentage is null where the mean size is within the margin. Agreement between methods doesn't show that they're right.", "quantities": [{"quantity": "the largest rise on the whole way from the reactants to the products, any desorption included, in eV", "methods_and_checks": ["Plane-wave PAW DFT on slabs in VASP 6.6.1, with no zero-point terms. A learned potential proposed the structures, r²SCAN+rVV10 converged them, and any other method is a single point on those. This sort of step missed our check against measurements. Against 4 measured apparent activation energies, of silanes with silica's OH and of water with Al–CH₃, with zero-point terms added, r²SCAN+rVV10 was off by 0.27 eV on average (31% of their mean size), and too low in 2. On the same structures the error was 0.26 eV (30%) in HSE06-D3(BJ), 0.28 eV (33%) in rev-vdW-DF2, 0.48 eV (56%) in RPBE. Of 5 differences over 0.3 eV between those cases, r²SCAN+rVV10 had the right sign in 3, and was off by 0.45 eV (55%) on average. One reference was measured in supercritical CO₂, and one is our slope through two measured rates. No barrier of a metal precursor, or on a nitride, was checked. As a rough test of energies, one molecule's ligand exchanges in r²SCAN+rVV10 released this share of a whole cycle's measured heat, which includes the film's condensation: 72% for Al₂O₃. These checks, and any counts of repeated searches, are from calculations in our DFT code, another code. On our DFT code's structures for 81 cases, VASP's barriers and energies differed from that code's by a mean 0.016 eV in r²SCAN+rVV10 (1.4% of their mean size), by 0.009 eV or less in HSE06-D3(BJ) and RPBE (under 1%), and by 0.031 eV in rev-vdW-DF2 (3%). In the 38 quickest of 64 cases that were repeated whole, r²SCAN+rVV10's values differed by a median 0.013 eV (1%). But three of those searches ended with another path or site, and had values up to fourfold, or 1.5 eV, apart. RPBE has no dispersion term, so can put a state that dispersion binds, as it does a large adsorbed molecule, far too high. The methods' agreement is therefore also counted without it."], "members": [{"member": "Cl (monomer)", "note": "No saddle was found.", "r²SCAN+rVV10": 2.23, "HSE06-D3(BJ)": 2.17, "rev-vdW-DF2": 1.92, "RPBE": 1.41}, {"member": "NMe₂ (monomer)", "note": "DFT also found a path with no barrier, whose end or products lie higher.", "r²SCAN+rVV10": 1.16, "HSE06-D3(BJ)": 1.13, "rev-vdW-DF2": 1.01, "RPBE": 0.36}], "agreement": {"margin": 0.03, "all methods but RPBE": {"on_each_member's_sign": {"agree": 2, "disagree": 0}, "on_each_pair's_order": {"agree": 1, "disagree": 0}}, "all methods": {"on_each_member's_sign": {"agree": 2, "disagree": 0}, "on_each_pair's_order": {"agree": 1, "disagree": 0}}, "HSE06-D3(BJ) against r²SCAN+rVV10": {"on_each_member's_sign": {"agree": 2, "disagree": 0}, "on_each_pair's_order": {"agree": 1, "disagree": 0}, "mean_difference": -0.045, "mean_absolute_difference_as_percent_of_the_mean_size": 2.7, "mean_absolute_difference_in_changes_between_members_as_percent_of_their_mean_size": 2.8}, "rev-vdW-DF2 against r²SCAN+rVV10": {"on_each_member's_sign": {"agree": 2, "disagree": 0}, "on_each_pair's_order": {"agree": 1, "disagree": 0}, "mean_difference": -0.23, "mean_absolute_difference_as_percent_of_the_mean_size": 13.6, "mean_absolute_difference_in_changes_between_members_as_percent_of_their_mean_size": 15.0}, "RPBE against r²SCAN+rVV10": {"on_each_member's_sign": {"agree": 2, "disagree": 0}, "on_each_pair's_order": {"agree": 1, "disagree": 0}, "mean_difference": -0.81, "mean_absolute_difference_as_percent_of_the_mean_size": 47.8, "mean_absolute_difference_in_changes_between_members_as_percent_of_their_mean_size": 1.9}}}, {"quantity": "the adsorption energy, in eV", "methods_and_checks": ["Plane-wave PAW DFT on slabs in VASP 6.6.1, with no zero-point terms. A learned potential proposed the structures, r²SCAN+rVV10 converged them, and any other method is a single point on those. This sort of step missed our check against measurements. Against 4 measured apparent activation energies, of silanes with silica's OH and of water with Al–CH₃, with zero-point terms added, r²SCAN+rVV10 was off by 0.27 eV on average (31% of their mean size), and too low in 2. On the same structures the error was 0.26 eV (30%) in HSE06-D3(BJ), 0.28 eV (33%) in rev-vdW-DF2, 0.48 eV (56%) in RPBE. Of 5 differences over 0.3 eV between those cases, r²SCAN+rVV10 had the right sign in 3, and was off by 0.45 eV (55%) on average. One reference was measured in supercritical CO₂, and one is our slope through two measured rates. No barrier of a metal precursor, or on a nitride, was checked. As a rough test of energies, one molecule's ligand exchanges in r²SCAN+rVV10 released this share of a whole cycle's measured heat, which includes the film's condensation: 72% for Al₂O₃. These checks, and any counts of repeated searches, are from calculations in our DFT code, another code. On our DFT code's structures for 81 cases, VASP's barriers and energies differed from that code's by a mean 0.016 eV in r²SCAN+rVV10 (1.4% of their mean size), by 0.009 eV or less in HSE06-D3(BJ) and RPBE (under 1%), and by 0.031 eV in rev-vdW-DF2 (3%). In the 38 quickest of 64 cases that were repeated whole, r²SCAN+rVV10's values differed by a median 0.013 eV (1%). But three of those searches ended with another path or site, and had values up to fourfold, or 1.5 eV, apart. RPBE has no dispersion term, so can put a state that dispersion binds, as it does a large adsorbed molecule, far too high. The methods' agreement is therefore also counted without it."], "members": [{"member": "Cl (monomer)", "r²SCAN+rVV10": -2.92, "HSE06-D3(BJ)": -2.95, "rev-vdW-DF2": -2.38, "RPBE": -0.85}, {"member": "NMe₂ (monomer)", "r²SCAN+rVV10": -3.75, "HSE06-D3(BJ)": -3.78, "rev-vdW-DF2": -3.13, "RPBE": -0.66}], "agreement": {"margin": 0.03, "all methods but RPBE": {"on_each_member's_sign": {"agree": 2, "disagree": 0}, "on_each_pair's_order": {"agree": 1, "disagree": 0}}, "all methods": {"on_each_member's_sign": {"agree": 2, "disagree": 0}, "on_each_pair's_order": {"agree": 0, "disagree": 1}}, "HSE06-D3(BJ) against r²SCAN+rVV10": {"on_each_member's_sign": {"agree": 2, "disagree": 0}, "on_each_pair's_order": {"agree": 1, "disagree": 0}, "mean_difference": -0.03, "mean_absolute_difference_as_percent_of_the_mean_size": 0.9, "mean_absolute_difference_in_changes_between_members_as_percent_of_their_mean_size": 0.0}, "rev-vdW-DF2 against r²SCAN+rVV10": {"on_each_member's_sign": {"agree": 2, "disagree": 0}, "on_each_pair's_order": {"agree": 1, "disagree": 0}, "mean_difference": 0.58, "mean_absolute_difference_as_percent_of_the_mean_size": 17.4, "mean_absolute_difference_in_changes_between_members_as_percent_of_their_mean_size": 9.6}, "RPBE against r²SCAN+rVV10": {"on_each_member's_sign": {"agree": 2, "disagree": 0}, "on_each_pair's_order": {"agree": 0, "disagree": 1}, "mean_difference": 2.58, "mean_absolute_difference_as_percent_of_the_mean_size": 77.4, "mean_absolute_difference_in_changes_between_members_as_percent_of_their_mean_size": 122.9}}}, {"quantity": "the reaction energy, in eV", "methods_and_checks": ["Plane-wave PAW DFT on slabs in VASP 6.6.1, with no zero-point terms. A learned potential proposed the structures, r²SCAN+rVV10 converged them, and any other method is a single point on those. This sort of step missed our check against measurements. Against 4 measured apparent activation energies, of silanes with silica's OH and of water with Al–CH₃, with zero-point terms added, r²SCAN+rVV10 was off by 0.27 eV on average (31% of their mean size), and too low in 2. On the same structures the error was 0.26 eV (30%) in HSE06-D3(BJ), 0.28 eV (33%) in rev-vdW-DF2, 0.48 eV (56%) in RPBE. Of 5 differences over 0.3 eV between those cases, r²SCAN+rVV10 had the right sign in 3, and was off by 0.45 eV (55%) on average. One reference was measured in supercritical CO₂, and one is our slope through two measured rates. No barrier of a metal precursor, or on a nitride, was checked. As a rough test of energies, one molecule's ligand exchanges in r²SCAN+rVV10 released this share of a whole cycle's measured heat, which includes the film's condensation: 72% for Al₂O₃. These checks, and any counts of repeated searches, are from calculations in our DFT code, another code. On our DFT code's structures for 81 cases, VASP's barriers and energies differed from that code's by a mean 0.016 eV in r²SCAN+rVV10 (1.4% of their mean size), by 0.009 eV or less in HSE06-D3(BJ) and RPBE (under 1%), and by 0.031 eV in rev-vdW-DF2 (3%). In the 38 quickest of 64 cases that were repeated whole, r²SCAN+rVV10's values differed by a median 0.013 eV (1%). But three of those searches ended with another path or site, and had values up to fourfold, or 1.5 eV, apart. RPBE has no dispersion term, so can put a state that dispersion binds, as it does a large adsorbed molecule, far too high. The methods' agreement is therefore also counted without it."], "members": [{"member": "Cl (monomer)", "r²SCAN+rVV10": -0.99, "HSE06-D3(BJ)": -1.08, "rev-vdW-DF2": -0.76, "RPBE": -0.08}, {"member": "NMe₂ (monomer)", "r²SCAN+rVV10": -3.02, "HSE06-D3(BJ)": -3.07, "rev-vdW-DF2": -2.59, "RPBE": -0.77}], "agreement": {"margin": 0.03, "all methods but RPBE": {"on_each_member's_sign": {"agree": 2, "disagree": 0}, "on_each_pair's_order": {"agree": 1, "disagree": 0}}, "all methods": {"on_each_member's_sign": {"agree": 2, "disagree": 0}, "on_each_pair's_order": {"agree": 1, "disagree": 0}}, "HSE06-D3(BJ) against r²SCAN+rVV10": {"on_each_member's_sign": {"agree": 2, "disagree": 0}, "on_each_pair's_order": {"agree": 1, "disagree": 0}, "mean_difference": -0.07, "mean_absolute_difference_as_percent_of_the_mean_size": 3.5, "mean_absolute_difference_in_changes_between_members_as_percent_of_their_mean_size": 2.0}, "rev-vdW-DF2 against r²SCAN+rVV10": {"on_each_member's_sign": {"agree": 2, "disagree": 0}, "on_each_pair's_order": {"agree": 1, "disagree": 0}, "mean_difference": 0.33, "mean_absolute_difference_as_percent_of_the_mean_size": 16.5, "mean_absolute_difference_in_changes_between_members_as_percent_of_their_mean_size": 9.9}, "RPBE against r²SCAN+rVV10": {"on_each_member's_sign": {"agree": 2, "disagree": 0}, "on_each_pair's_order": {"agree": 1, "disagree": 0}, "mean_difference": 1.58, "mean_absolute_difference_as_percent_of_the_mean_size": 78.8, "mean_absolute_difference_in_changes_between_members_as_percent_of_their_mean_size": 66.0}}}]}